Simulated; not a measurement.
{"formula": "TaGe2", "space_group": "P6_222", "property": "orbital make-up of the electronic states", "method": {"name": "r²SCAN, with Löwdin's projections of the states", "program": "our DFT code", "known_error": "In our tests on 61 crystals, our DFT code and VASP agreed within 0.05 eV on a centre and 1 point on a share nine times in ten, but another choice of orbitals often changes a share by 10 to 60% of itself, and typically moves a centre by 0.1 eV, or by 0.3 for an early metal's d and 0.7 for a metal's p."}, "notes": ["Our DFT code projects the states on free atoms' orbitals, made orthogonal by Löwdin's method, and our own script averages over energy, so counts and shares are approximate.", "A shell's centre is the mean energy of the middle 80% of its filled states, over all its element's atoms, and its marks are the means around their 10% and 90% points. Its count includes its share of the bonds, so a formally empty shell has one too.", "Energies are from the Fermi level, and states are counted down to −17 eV. A shell may have gaps between its marks, so its centre is a mean and needn't be a level. Weight in a distant band can pull a mark far out, and the centre too.", "Densities of states are of both spins, and are converged to about 5%, except beside narrow peaks and in dips. Those at the Fermi level are averaged over about 0.1 eV, so beside a steep edge they take in its tail.", "The rest of the states lies in shells that aren't named, such as most elements' outer s, or in no orbital, as between the atoms. Most metals' empty p shells aren't projected on, so their neighbours' counts and shares take in part of that weight.", "These states are calculated without spin–orbit coupling, which would split Ta 5d."], "values": {"filled_shells": {"Ta 5d": {"electrons_per_atom": 4.2, "centre_eV": -2.91, "lower_mark_eV": -7.7, "upper_mark_eV": -0.8}, "Ge 4s": {"electrons_per_atom": 1.3, "centre_eV": -9.07, "lower_mark_eV": -12.6, "upper_mark_eV": -3.6}, "Ge 4p": {"electrons_per_atom": 2.7, "centre_eV": -4.37, "lower_mark_eV": -10.0, "upper_mark_eV": -1.6}}, "states_at_the_fermi_level_per_eV_per_atom": 0.39, "mean_states_per_eV_per_atom_in_ranges_from_the_fermi_level": {"−1.5 to 0 eV": 0.3, "−0.3 to 0 eV": 0.37, "0 to 0.3 eV": 0.29, "0 to 1.5 eV": 0.34}, "shares_at_the_fermi_level_percent": {"Ta 5d": 64, "Ge 4p": 26, "Ge 4s": 6, "the rest": 4}, "states_at_the_fermi_level_per_eV_per_atom_of_its_element": {"Ta 5d": 0.75, "Ge 4s": 0.037, "Ge 4p": 0.15}}, "structure": {"cell": {"a": 4.973, "c": 6.737}, "sites": [["Ta", "3c", 0.5, 0, 0], ["Ge", "6i", 0.1634, 0.3268, 0]], "relaxed_in": "r²SCAN", "starting_structure": "a measured one from the Crystallography Open Database"}, "ground_state": {"method": "r²SCAN", "program": "our DFT code", "energy_above_hull_meV_per_atom": 26, "magnetic_order": "none"}, "notes_on_the_results": {"notes": ["Within 1.5 eV of the Fermi level the density of states, per eV and atom and averaged over about 0.1 eV, is highest (0.58) at +1.00 eV. It stays above half of that from +0.73 to +1.33 eV. Within 1.5 eV of the Fermi level it is lowest (0.16) at −0.45 eV."]}, "run_times": {"this_property": ["Our DFT code, r²SCAN single point with density of states (9 atoms, 384 k-points, 2,250-point k-mesh for the density of states): 71 s on 4 vCPUs (AMD EPYC)."]}}